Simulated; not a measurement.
{"formula": "Ti3Ni4Bi2Sb2", "space_group": "I-42m", "property": "large polarons", "method": {"name": "r²SCAN, by Fröhlich's model and Feynman's solution of it, from the band masses, the Born charges and the vibrations at Γ", "program": "dft", "known_error": "In our tests on six simple semiconductors and halides, the electrons' coupling lay within 20% of the value that follows from measurements in five (listed by Devreese, arXiv:cond-mat/0004497) and was half of it in CuCl (whose measured phonon we took from memory), and holes, edges of d or f bands and compounds of Pb, Bi or Po weren't tested."}, "notes": ["Spin–orbit coupling is left out. Where an edge is made of the levels of Bi or Sb, other than s levels, it can change that carrier's mass severalfold, and the other values change with the mass.", "Masses are in electron masses, at the polar phonons' energy from each band edge, and α is the Fröhlich coupling. The model leaves out short-range forces, which can trap a carrier whatever its α.", "Here k is in the reciprocal vectors of the cell that is given."], "caution": "Some of these results are doubtful; see the notes after them.", "structure": {"cell": {"a": 5.929, "c": 11.845}, "sites": [["Ti", "2a", 0, 0, 0], ["Ti", "4d", 0, 0.5, 0.25], ["Ni", "8i", 0.2351, 0.2351, 0.134], ["Bi", "4c", 0, 0.5, 0], ["Sb", "4e", 0, 0, 0.2635]], "relaxed_in": "r²SCAN", "starting_structure": "a calculated one from the Open Quantum Materials Database"}, "values": {"electron_frohlich_coupling": 0.224, "electron_polaron_binding_meV": 7.5, "electron_polaron_mass_m_e": 1.3, "hole_frohlich_coupling": 0.183, "hole_polaron_binding_meV": 6.2, "hole_polaron_mass_m_e": 0.82, "mean_longitudinal_polar_phonon_meV": 34}, "ground_state": {"method": "r²SCAN", "program": "dft", "energy_above_hull_meV_per_atom": 0, "magnetic_order": "none"}, "notes_on_the_results": {"notes": ["ε∞ is 21.51 and ε₀ is 26.8, and 1/ε∞ − 1/ε₀, as a mean over directions, is 0.00923. The longitudinal polar modes that screen most lie between 29 and 36 meV.", "Electrons, at a point near k = (0.08, 0, 1): the conductivity mass is 1.2, and α uses ⟨√m⟩² = 1.4, over 2 bands. Summed over the polar modes, α is 0.22, and with a mean phonon of 34 meV the length √(ħ/2mω) is 8.9 Å. The polaron is bound by 7.5 meV, and its mass is 1.3. With the band's anisotropy, the coupling is taken to add to the polaron's mass as α = 0.27 would in a round band. By direction and band, the masses run from about 0.60 to 3.4 or more, so one mass stands for them only roughly.", "Holes, at the zone-boundary point k = (0.5, 0.5, 0): the conductivity mass is 0.79, and α uses ⟨√m⟩² = 0.97. Summed over the polar modes, α is 0.18, and with a mean phonon of 34 meV the length √(ħ/2mω) is 10.8 Å. The polaron is bound by 6.2 meV, and its mass is 0.82. With the band's anisotropy, the coupling is taken to add to the polaron's mass as α = 0.25 would in a round band. By direction and band, the masses run from about 0.46 to 5.7 or more, so one mass stands for them only roughly.", "With so narrow a calculated gap, ε∞ and a light band's mass can be far off, and the polarons' values with them.", "The remaining notes are on the crystal's structure and ground state.", "Without spin–orbit coupling, a narrow gap in r²SCAN of a compound of Sb, Te, Hg or Tl can be too wide as well as too narrow."]}, "run_times": {"this_property": ["r²SCAN DFPT Γ-point phonons, permittivity and Born charges with their ground state (11 atoms, 147 k-points, further k-points of its own for the field's response): 60 s on 16 vCPUs (AMD EPYC).", "r²SCAN single point with band energies (11 atoms, 147 k-points, bands at 98 k-points): 13 s on 16 vCPUs (AMD EPYC).", "r²SCAN single point with band energies (11 atoms, 147 k-points, bands at 42 k-points): 24 s on 4 vCPUs (AMD EPYC).", "Together these used 21 vCPU-minutes."]}}